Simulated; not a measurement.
{"formula": "SiP2O7", "space_group": "Pa-3", "property": "the optical frequencies, with the atoms that move in each", "method": {"name": "lattice dynamics at Γ, starting from the crystal as relaxed in BLYP", "program": "our DFT code", "run_in": "BLYP", "as_run": ["Our DFT code calculated the vibrations at Γ by perturbation theory in BLYP, for the relaxed crystal."], "in_general": "The harmonic frequencies at the zone centre of the primitive cell are calculated in the ground state's own method and magnetic order, for a metal or an insulator. They leave out the longitudinal shift, anharmonicity and the rest of the zone, so they can't show that a crystal is stable. Against 15 or more crystals' measurements, r²SCAN's and HSE06's highest frequency was typically 2 or 3% off, more if soft. Our DFT code gives the force constants, or VASP the forces on displaced atoms, from which our own scripts take them. The scripts impose the crystal's symmetry and the acoustic sum rule, and find the modes.", "caveats": ["This is the small average cell, with straight P–O–P links. The real cubic crystal has a cell 27 times as large, in which most are bent."]}, "notes": ["Our DFT code calculated the vibrations at Γ by perturbation theory in BLYP, for the relaxed crystal."], "structure": {"cell": {"a": 7.776}, "sites": [["Si", "4a", 0, 0, 0], ["P", "8c", 0.381, 0.381, 0.381], ["O", "4b", 0.5, 0.5, 0.5], ["O", "24d", 0.061, 0.6956, 0.3992]], "relaxed_in": "BLYP", "starting_structure": "a calculated one from the Materials Project"}, "values": {"lowest_optical_vibration_at_Γ_in_cm⁻¹": 92, "highest_vibration_at_Γ_without_the_longitudinal_shift_in_cm⁻¹": 1288}, "notes_on_the_results": {"notes": ["Optical vibrations at Γ in cm⁻¹, each with the element that has the largest share of its kinetic energy: 92 (×2, 85% O), 97 (×3, 99% O), 110 (×3, 85% O), 114 (73% O), 130 (×3, 92% O), 182 (71% O), 196 (×3, 72% O), 215 (×3, 94% O), 229 (×2, 85% O), 238 (92% O), 238 (×2, 64% O), 254 (×3, 80% O), 261 (×3, 89% O), 312 (×3, 57% O), 343 (×3, 83% O), 348 (×3, 47% O), 363 (×3, 86% O), 365 (97% O), 371 (×2, 59% O), 373 (×2, 93% O), 386 (×3, 88% O), 408 (×3, 53% O), 410 (47% O), 410 (×3, 86% O), 416 (×2, 90% O), 418 (×3, 69% O), 418 (×3, 83% O), 523 (×2, 60% O), 538 (×3, 69% O), 550 (×3, 51% O), 570 (49% Si), 588 (×3, 47% Si), 609 (×3, 37% Si), 619 (×2, 40% O), 638 (×3, 45% O), 671 (79% P), 689 (×3, 72% P), 979 (82% O), 979 (×3, 81% O), 1066 (×2, 62% O), 1070 (×3, 61% O), 1123 (×3, 87% O), 1128 (×3, 67% O), 1133 (×3, 92% O), 1134 (×2, 63% O), 1134 (96% O), 1144 (×3, 65% O), 1186 (91% O), 1288 (×3, 69% O). In a polar crystal these are the transverse frequencies.", "Each element's frequency in cm⁻¹, if one of its atoms moved in every primitive cell, all in step, with the other atoms held, as a root mean square over sites and directions: Si 488, P 730 and O 640. The root mean square of all the frequencies at Γ, with the three acoustic ones as zero, is 646 cm⁻¹."]}, "run_times": {"this_calculation": ["Our DFT code, BLYP DFPT Γ-point phonons with their ground state (40 atoms, 3×3×3 k-mesh): 27 s on 16 vCPUs (AMD EPYC)."]}}